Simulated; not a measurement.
{"formula": "LiCrF4", "space_group": "P2_1/c", "property": "a calculation that gave no result", "of": {"calculation": "magnetocrystalline anisotropy", "settings": {"functional": "r2SCAN", "self-consistent": false}}, "method": {"name": "magnetocrystalline anisotropy, for the crystal as relaxed in r²SCAN+U (U = 1 eV on Cr)", "program": "dft"}, "notes": ["The remaining notes are on the crystal's structure and ground state.", "In our tests on five chlorides and bromides, the gap in r²SCAN with a U was up to 1.5 eV too narrow. We have tested no fluoride, whose gap may be several eV too narrow.", "r²SCAN+U can choose the wrong magnetic order, or give one to a crystal that really has none."], "structure": {"cell": {"a": 5.517, "b": 4.577, "c": 5.481, "beta": 113.95}, "sites": [["Li", "2a", 0, 0, 0], ["Cr", "2d", 0.5, 0, 0.5], ["F", "4e", 0.1739, 0.1969, 0.3588], ["F", "4e", 0.3558, 0.7211, 0.6706]], "relaxed_in": "r²SCAN+U (U = 1 eV on Cr)", "starting_structure": "a calculated one from the Alexandria database"}, "ground_state": {"method": "r²SCAN+U", "program": "dft", "energy_above_hull_meV_per_atom": 6, "magnetic_order": "antiferromagnetic"}, "notes_on_the_results": {"notes": ["The anisotropy is not settled, since second variation comes out unstable, and self-consistent runs alone aren't made for an order of so low a symmetry. The finest k-mesh has 72 points, with a smearing of 0.05 eV. An unstable response may be the method's fault, or the calculated collinear order may be no minimum.", "The remaining notes are on the crystal's structure and ground state.", "The crystal lies 6 meV per atom above another structure of this formula, one built by analogy with a form of NaCrF₄, in space group P2_1/c too but with its atoms arranged differently."]}, "run_times": {"this_calculation": ["r²SCAN single point with force-theorem magnetic anisotropy, stopped by an error, 3 runs (12 atoms, 72 k-points, spin-polarised): 15 to 53 s each on 16 vCPUs, summing to 84 s.", "r²SCAN single point (12 atoms, 72 k-points, spin-polarised): 17 s on 4 vCPUs (AMD EPYC).", "pymatgen, Ewald sums of magnetic dipoles: 1 s on 4 vCPUs (Intel Xeon).", "Together these used 24 vCPU-minutes."]}}